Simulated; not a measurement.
{"formula": "Y4GeSe3", "space_group": "Cmmm", "property": "optical response and colour of a metal", "method": {"name": "r²SCAN", "program": "dft", "known_error": "In our tests on 21 metals, its reflectance near 633 nm missed the measured one by 4 percentage points in the median, but by 19 to 28 in copper, TiN and AuAl₂, and in an earlier test by 38 in VN."}, "notes": ["The spectrum is that of independent particles, without local fields or spin–orbit coupling. The free electrons' damping isn't calculated, but taken as 0.1 eV. The transitions between bands are smeared by 0.1 eV, and their lifetimes, which would smooth peaks and dips, are left out.", "A reflectance is a flat surface's at normal incidence, and the colour is that of its mirror reflection in daylight. They and ε are means over polarisations. The film is free-standing and has that mean ε, and the sunlight is AM1.5G. The sphere is far smaller than the wavelength, and a value for a range is a mean over photon energy. The dip is the lowest clear local minimum from 390 to 750 nm, and its place is only rough.", "The lowest plasmon is taken as the first energy at which ε₁ rises through zero with an ε₂ under 2, or under 5 if that zero is sharp. The strongest peak of energy loss can lie far higher. Over 8 eV ε₁ often grazes zero, so the plasmon can be many eV wide, and another zero could have counted. Its energy hasn't been tested against measurement."], "caution": "The crystal's structure or ground state is in some doubt; see the notes after the results.", "values": {"unscreened_plasma_energy_of_free_electrons_eV": 4.41, "least_unscreened_plasma_energy_over_polarisations_eV": 4.29, "polarisation_of_plasmon_and_onset": "none, as they are those of the mean ε", "lowest_plasmon_eV": 16.63, "interband_onset_eV": null, "reflectance_percent": {"450 nm": 27, "550 nm": 28, "633 nm": 25, "650 nm": 24}, "permittivity_at_633_nm": {"ε1": 4.2, "ε2": 5.1}, "dip_in_reflectance": {"wavelength_nm": 720, "reflectance_percent": 19}, "interband_ε2": {"0.5 eV": 11, "0.75 eV": 6.1, "1 eV": 3.0, "1.25 eV": 2.6, "1.5 eV": 2.6, "2 eV": 5.2, "3 eV": 6.1, "5 eV": 6.9}, "colour_CIELAB": {"L*": 59, "a*": -3, "b*": 1, "C*": 3}, "sunlight_absorbed_by_an_opaque_piece_percent": 56, "daylight_through_a_10_nm_film_percent": 55, "width_of_hyperbolic_range_eV": 0.0, "absorption_of_a_small_sphere_in_water_um2_per_um3": {"400 to 700 nm": 17, "700 to 1350 nm": 20}, "mean_interband_ε2_from_800_to_2500_nm": 4.3}, "structure": {"cell": {"a": 8.223, "b": 11.611, "c": 4.102}, "sites": [["Y", "4g", 0.2617, 0, 0], ["Y", "4j", 0, 0.2573, 0.5], ["Ge", "2c", 0.5, 0, 0.5], ["Se", "2d", 0, 0, 0.5], ["Se", "4e", 0.25, 0.25, 0]], "relaxed_in": "r²SCAN", "starting_structure": "a calculated one from the Alexandria database"}, "ground_state": {"method": "r²SCAN", "program": "dft", "energy_above_hull_meV_per_atom": 7, "magnetic_order": "none"}, "notes_on_the_results": {"notes": ["The free electrons' plasma energy is 4.41 eV (4.3 along a, 4.4 along b and 4.5 along c). The mean ε₁ first rises through zero at 1.54 eV, but with an ε₂ of 3.3 that is too damped to count as a plasmon. With such a loss a zero counts only if its width is under a fifth of its energy, and this one's width is 0.45 eV. The lowest zero that is sharp, or has little loss, is the plasmon at 16.63 eV. By axis, the lowest plasmons are: 1.48 eV along a, none under 8 eV (a zero at 1.56 eV is too damped) along b and none under 8 eV (a zero at 1.62 eV is too damped) along c.", "Up to 8 eV, the mean ε₂ of the transitions between bands has local peaks of 6.2 at 2.4 eV and 8.7 at 5.5 eV. It is already over 1 at 0.3 eV, the lowest energy that is looked at, so no onset is given. A clear window, in which it stays under 1 just above the plasmon, is looked for only where the plasmon lies under 5 eV.", "At 633 nm, depending on the polarisation, it reflects 27% along a, 23% along b and 25% along c, a contrast of 4 points.", "Between 0.5 and 5 eV, a small sphere of it in water absorbs with its most prominent peak at 1.35 eV, where its cross-section for each volume is 45 μm² per μm³ and ε is −2.9 + 2.2i for the polarisation that absorbs most. The sphere's plasmon needs ε₁ near −3.5 and a small ε₂.", "From 6.51 eV to 7.30 eV, ε₁ is negative for one polarisation and positive for another, and that is the widest of several such stretches. But to count as hyperbolic it has to be larger in size than ε₂ in both, and no such range is 0.05 eV wide. Within that stretch it comes nearest at 7.14 eV, where ε is 0.06 + 6.9i along a, 0.38 + 6.9i along b and −0.33 + 6.5i along c.", "The remaining notes are on the crystal's structure and ground state.", "The crystal lies 7 meV per atom above another structure of this formula, one from Alexandria in space group I4/mmm."]}, "run_times": {"this_property": ["r²SCAN single point with independent-particle optics (8 atoms, 324 k-points, 129 bands, k·p interpolation between the k-points): 92 s on 4 vCPUs (AMD EPYC)."]}}